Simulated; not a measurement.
{"formula": "AcAgO2", "space_group": "P6_3/mmc", "property": "band gap under pressure", "method": {"name": "r²SCAN, from cells of slightly less and more volume with the shape and atoms relaxed, at 0 K", "program": "dft", "known_error": "In our tests of r²SCAN on nine mostly stiff crystals without moments, the gap's dE/d ln V was on average 1.0 eV from the measured one and its dE/dP 7 meV per GPa, though a soft crystal's error per GPa can be many times that."}, "notes": ["The slopes leave out spin–orbit coupling, which can change them.", "The remaining notes are on the crystal's structure and ground state.", "r²SCAN puts Cu's and Ag's filled d levels too high, so such a compound's gap is typically 0.8 to 1.5 eV too narrow, and can close.", "With spin–orbit coupling a gap in r²SCAN is usually too narrow, so it needn't be nearer the real one than the gap without."], "structure": {"cell": {"a": 3.991, "c": 12.311}, "sites": [["Ag", "2c", "1/3", "2/3", 0.25], ["Ac", "2a", 0, 0, 0], ["O", "4f", "1/3", "2/3", 0.0848]], "relaxed_in": "r²SCAN", "starting_structure": "a guess, made by putting other elements into another crystal's structure, and relaxing or resizing it with learned potentials"}, "values": {"gap_slope_with_pressure_meV_per_GPa": 25.3, "gap_slope_with_log_volume_eV": -2.28, "least_direct_gap_slope_with_log_volume_eV": -3.77, "hydrostatic_bulk_modulus_GPa": 90.1}, "ground_state": {"method": "r²SCAN", "program": "dft", "energy_above_hull_meV_per_atom": 47, "band_gap_eV": 2.9, "band_gap_with_spin_orbit_eV": 2.77, "magnetic_order": "none"}, "notes_on_the_results": {"notes": ["With 2% less and more volume (steps of 0.02 in ln V), and the shape and atoms relaxed, the pressure changes by +1.88 and −1.72 GPa, which is a bulk modulus of 90.1 GPa. Each 1% of volume changes a by 0.37% and c by 0.25%.", "The r²SCAN gap changes by +45 meV when squeezed and by −46 meV when stretched, so dE/d ln V is −2.28 eV and dE/dP is 25.3 meV per GPa.", "The least direct gap changes by +76 meV when squeezed and by −75 meV when stretched, so its dE/d ln V is −3.77 eV and its dE/dP is 41.8 meV per GPa."]}, "run_times": {"this_property": ["r²SCAN relaxation in a fixed cell, 5 runs (8 atoms, 300 k-points): from 31 s (2 steps) to 67 s (3 steps) on 4 vCPUs (Intel Xeon), summing to 3.6 min.", "r²SCAN single point with band energies, 3 runs (8 atoms, 72 k-points): from 15 s (bands at 38 k-points) to 19 s (bands at 40 k-points) on 4 vCPUs (Intel Xeon), summing to 52 s.", "Together these used 18 vCPU-minutes."]}}